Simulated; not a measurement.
{"formula": "K8In11", "space_group": "R-3c", "property": "Bader charges", "method": {"name": "r²SCAN, with Bader's analysis of the density", "program": "our DFT code", "known_error": "In our tests on over 100 crystals, our DFT code's and VASP's mean charges of an element differed by 0.01 e in the median, and by about 0.3 e at most, in perchlorates, where our DFT code's match a calculation with all the electrons."}, "notes": ["Sites are numbered by element in the order of the structure's list, and are given only where an element's atoms differ by 0.05 e or more.", "A Bader charge is not an oxidation state: in a salt it's usually smaller, and in an alloy it also counts how the atoms share the space.", "Our own script averages the atoms' charges, and gives any maximum of the density on a bond between two like atoms of a non-metal or metalloid to those atoms.", "Electrons between the atoms, as in an electride, count as an atom's unless the density has a maximum there."], "values": {"mean_charges_e": {"K": 0.74, "In": -0.54}, "charges_of_unlike_sites_e": {"In1": -0.56, "In2": -0.44, "In3": -0.58}, "mean_basin_volumes_Å3": {"K": 27.8, "In": 46.8}}, "structure": {"cell": {"a": 10.021, "c": 50.842}, "sites": [["K", "12c", 0, 0, 0.0795], ["K", "36f", 0.0307, 0.2968, 0.1451], ["In", "12c", 0, 0, 0.2003], ["In", "18e", 0.7923, 0, 0.25], ["In", "36f", 0.01, 0.2941, 0.2196]], "relaxed_in": "r²SCAN", "starting_structure": "a calculated one from the Materials Project"}, "ground_state": {"method": "r²SCAN", "program": "our DFT code", "energy_above_hull_meV_per_atom": 0, "magnetic_order": "none"}, "notes_on_the_results": {"notes": ["The remaining notes are on the crystal's structure and ground state.", "The ground state's Fermi level lies about 0.3 eV above a gap of about 0.5 eV, with 2 electrons between them for every 38 atoms."]}, "run_times": {"this_property": ["Our DFT code, r²SCAN single point with Bader charges (38 atoms, 64 k-points): 47 s on 16 vCPUs (AMD EPYC)."]}}